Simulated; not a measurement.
{"formula": "Ba2Sr3Nb10O30", "space_group": "P1", "property": "orbital make-up of the electronic states", "method": {"name": "r²SCAN, with Löwdin's projections of the states", "program": "our DFT code", "known_error": "In our tests on 61 crystals, our DFT code and VASP agreed within 0.05 eV on a centre and 1 point on a share nine times in ten, but another choice of orbitals often changes a share by 10 to 60% of itself, and typically moves a centre by 0.1 eV, or by 0.3 for an early metal's d and 0.7 for a metal's p."}, "notes": ["Our DFT code projects the states on free atoms' orbitals, made orthogonal by Löwdin's method, and our own script averages over energy, so counts and shares are approximate.", "A shell's centre is the mean energy of the middle 80% of its filled states, over all its element's atoms, and its marks are the means around their 10% and 90% points. Its count includes its share of the bonds, so a formally empty shell has one too.", "What a shell has below the lowest energy that is counted, as in the 2s bands of N, O and F, is left out, so its count can be short.", "Energies are from the valence-band top, and states are counted down to −12 eV, or −17 for Ba 5p. A shell may have gaps between its marks, so its centre is a mean and needn't be a level. Weight in a distant band can pull a mark far out, and the centre too.", "The shares of the highest filled and the lowest empty state are means over any states that are degenerate with them. Those within 0.3 eV can differ, since a flatter band nearby can outweigh that state.", "The rest of the states lies in shells that aren't named, such as most elements' outer s, or in no orbital, as between the atoms. Most metals' empty p shells aren't projected on, so their neighbours' counts and shares take in part of that weight.", "The empty d shells of Ba and Sr are projected on for the shares, and not for the counts.", "The d shells of Ba and Sr are wide enough to take in part of the neighbours' states, so their weight in the filled states can be too high.", "These states are calculated without spin–orbit coupling, which would split Ba 5p.", "The remaining notes are on the crystal's structure and ground state.", "The gap in r²SCAN is typically 20 to 30% too narrow, by our tests."], "caution": "The crystal's structure or ground state is in some doubt; see the notes after the results.", "structure": {"cell": {"a": 3.946, "b": 12.626, "c": 12.614, "alpha": 89.54, "beta": 90.14, "gamma": 90.08}, "sites": [["Ba", "1a", -0.013, -0.0042, 0.0012], ["Ba", "1a", -0.012, 0.8129, 0.4741], ["Sr", "1a", -0.0145, 0.1608, 0.6665], ["Sr", "1a", -0.0124, 0.6671, 0.1643], ["Sr", "1a", -0.0128, 0.4484, 0.8025], ["Nb", "1a", 0.4835, 0.8805, 0.2363], ["Nb", "1a", 0.4819, 0.2328, 0.8792], ["Nb", "1a", 0.4925, 0.9448, 0.7377], ["Nb", "1a", 0.492, 0.7389, 0.9485], ["Nb", "1a", 0.5004, 0.0845, 0.4526], ["Nb", "1a", 0.5045, 0.4553, 0.0777], ["Nb", "1a", 0.4988, 0.5832, 0.3701], ["Nb", "1a", 0.4918, 0.3707, 0.5813], ["Nb", "1a", 0.5123, 0.654, 0.6632], ["Nb", "1a", 0.5217, 0.1787, 0.1753], ["O", "1a", 0.4775, 0.5042, 0.6795], ["O", "1a", 0.473, 0.6613, 0.8253], ["O", "1a", 0.4737, 0.3058, 0.7385], ["O", "1a", 0.4731, 0.6121, 0.0371], ["O", "1a", 0.4726, 0.0312, 0.61], ["O", "1a", 0.4737, 0.7369, 0.3124], ["O", "1a", 0.473, 0.8114, 0.1046], ["O", "1a", 0.4751, 0.1015, 0.8106], ["O", "1a", 0.4733, 0.1646, 0.3269], ["O", "1a", 0.4743, 0.3283, 0.159], ["O", "1a", 0.4766, 0.6675, 0.514], ["O", "1a", 0.4765, 0.8195, 0.6617], ["O", "1a", 0.4752, 0.1615, 0.014], ["O", "1a", 0.4744, 0.2298, 0.5367], ["O", "1a", 0.4765, 0.5345, 0.2314], ["O", "1a", 0.4761, 0.0144, 0.1661], ["O", "1a", 0.475, 0.4541, 0.4569], ["O", "1a", 0.473, 0.8868, 0.8873], ["O", "1a", 0.478, 0.396, 0.9396], ["O", "1a", 0.4764, 0.9469, 0.3921], ["O", "1a", 0.9747, 0.0839, 0.4742], ["O", "1a", 0.9758, 0.3697, 0.6058], ["O", "1a", 0.976, 0.4743, 0.081], ["O", "1a", 0.9766, 0.6014, 0.3721], ["O", "1a", 0.9737, 0.7537, 0.9691], ["O", "1a", 0.976, 0.8721, 0.2503], ["O", "1a", 0.9747, 0.9648, 0.7509], ["O", "1a", 0.9766, 0.2498, 0.8746], ["O", "1a", 0.9813, 0.6614, 0.6694], ["O", "1a", 0.9796, 0.1649, 0.164]], "relaxed_in": "r²SCAN", "starting_structure": "a calculated one from the Materials Project"}, "values": {"filled_shells": {"Ba 5p": {"electrons_per_atom": 5.9, "centre_eV": -10.88, "lower_mark_eV": -11.1, "upper_mark_eV": -10.0}, "Nb 4d": {"electrons_per_atom": 2.5, "centre_eV": -3.85, "lower_mark_eV": -5.2, "upper_mark_eV": -2.1}, "O 2p": {"electrons_per_atom": 4.9, "centre_eV": -2.42, "lower_mark_eV": -4.7, "upper_mark_eV": -0.8}}, "shares_within_0.3_eV_of_the_valence_band_top_percent": {"O 2p": 98, "the rest": 1}, "shares_within_0.3_eV_of_the_conduction_band_bottom_percent": {"Nb 4d": 85, "O 2p": 12, "Sr 4d": 1, "the rest": 1}, "shares_of_the_highest_filled_state_percent": {"O 2p": 99, "the rest": 1}, "shares_of_the_lowest_empty_state_percent": {"Nb 4d": 88, "O 2p": 10, "Sr 4d": 1, "the rest": 1}}, "ground_state": {"method": "r²SCAN", "program": "our DFT code", "energy_above_hull_meV_per_atom": 32, "magnetic_order": "none"}, "notes_on_the_results": {"notes": ["The highest energy at which Ba 5p holds most of the states is −10.59 eV, and the next band begins 5.05 eV above that.", "The remaining notes are on the crystal's structure and ground state.", "The crystal's relaxation moved far from the starting structure."]}, "run_times": {"this_property": ["Our DFT code, r²SCAN single point with density of states, 2 runs (45 atoms, 63 k-points, 350-point k-mesh for the density of states): 8.1 to 11 min each on 16 vCPUs (AMD EPYC).", "Of these, the runs added for the analysis of the shells (methods run: r²SCAN) used 2.2 vCPU-hours.", "Of these, the runs added for the analysis of the band edges (methods run: r²SCAN) used 2.8 vCPU-hours.", "A calculation may also rest on runs that weren't added for it."]}}